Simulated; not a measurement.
{"formula": "Y2ZnSe4", "space_group": "Fd-3m", "property": "self-trapping of a carrier as a small polaron", "of": {"carrier": "hole"}, "method": {"name": "r²SCAN+rVV10 supercell at one k-point, searched from several distortions in PBEsol, with the carrier's self-interaction avoided by taking its energy from an orbital of the distorted, neutral cell and its forces from a run with a twentieth of it", "program": "VASP 6.6.1, with our DFT code for the permittivities", "known_error": "In 34 cases in oxides and halides, of which only three were free holes, it agreed with measurement on whether a carrier traps itself."}, "notes": ["A starting distortion around a single atom was calculated for Se, and for no other element.", "The remaining notes are on the crystal's structure and ground state.", "A real form can lie above another if it is made at high pressure or temperature. DFT can also misrank two forms, as r²SCAN puts rutile above anatase, and hcp Co above bcc."], "caution": "The crystal's structure or ground state is in some doubt; see the notes after the results.", "structure": {"origin_choice": 2, "cell": {"a": 11.412}, "sites": [["Y", "16c", 0, 0, 0], ["Zn", "8b", 0.375, 0.375, 0.375], ["Se", "32e", 0.2492, 0.2492, 0.2492]], "relaxed_in": "r²SCAN+rVV10", "starting_structure": "a calculated one from the Materials Project"}, "values": {"trapping_energy_eV": 0.0}, "ground_state": {"method": "r²SCAN+rVV10", "program": "our DFT code", "energy_above_hull_meV_per_atom": 47, "magnetic_order": "none"}, "notes_on_the_results": {"notes": ["The supercell has 56 atoms, and its images lie 11.4 Å apart. In that cell, at one mean-value k-point, away from Γ, VASP relaxed three starting distortions with PBEsol, in which none bound the hole, and then the likeliest of them with r²SCAN+rVV10. In r²SCAN+rVV10, at that k-point, the undistorted cell's highest filled orbital is 84% on Se and 12% on Y, counting only what lies within spheres about the atoms.", "No self-trapped hole was found. From the likeliest starting structure it spread too far to count as localised in both functionals, even when the forces that it exerts on the atoms were artificially increased. So the trapping energy is given as 0. A large polaron, wider than the cell, isn't ruled out.", "The remaining notes are on the crystal's structure and ground state.", "Another structure of this formula, one built by analogy with a form of Y₂ZnS₄, in space group Pnma, lies 24 meV per atom below the crystal.", "At its size, the gap in r²SCAN+rVV10 is typically 20 to 40% too narrow, by our tests, and can be under half the real one."]}, "run_times": {"this_property": ["Our DFT code, r²SCAN single point, 2 runs (14 atoms): 7 s (3×3×3 k-mesh) and 12 s (5×5×5 k-mesh) on 4 vCPUs (AMD EPYC).", "Our DFT code, r²SCAN single point with band energies, 2 runs (14 atoms, 4×4×4 k-mesh): 11 s (bands at 2 k-points) and 21 s (bands at 32 k-points) on 4 vCPUs (AMD EPYC).", "Our DFT code, r²SCAN DFPT Γ-point phonons, permittivity and Born charges with their ground state (14 atoms, 5×5×5 k-mesh, 7×7×7 k-mesh for the density and further k-points of its own for the field's response): 74 s on 16 vCPUs (AMD EPYC).", "pydefect, finite-size charge corrections, 2 runs: 2 to 4 s each on 4 vCPUs (Intel Xeon)."]}}